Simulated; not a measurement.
{"formula": "PbZnVO4(OH)", "space_group": "Pnma", "property": "electric field gradients and quadrupole couplings", "method": {"name": "r²SCAN", "program": "dft", "known_error": "In our tests on 74 crystals, 83 quadrupole couplings of various elements lay typically 10% from the measured ones, and within 25% four times in five, though small ones can be far off."}, "notes": ["The gradients are for atoms at rest. Vzz is the tensor's principal value of largest size. A coupling is the size of eQVzz/h, for the isotope's tabulated quadrupole moment Q (Stone, IAEA, INDC(NDS)-0833, 2021). A site's number counts its element's sites in the structure's order.", "Spin–orbit coupling is left out, which can move the gradients at and beside Pb. In our tests it moved some heavy elements' by next to nothing, and Bi's in Bi₂Se₃ by over half.", "We haven't compared a gradient at Pb with measurement, so the known error doesn't cover it.", "Our tests had no ²H. Where water or a CH₃, NH₃ or NH₄ group turns, a measured coupling is an average, and can be far smaller.", "The remaining notes are on the crystal's structure and ground state.", "In our tests on thirteen oxides of pentavalent V, the gap in r²SCAN was from 13% narrower than the measured one to 30% wider, and more often wider."], "caution": "Some of these results are doubtful; see the notes after them.", "values": {"sites": {"Pb": {"Vzz_1e21_V_per_m2": 13.6, "asymmetry": 0.9}, "Zn": {"Vzz_1e21_V_per_m2": -7.98, "asymmetry": 0.27, "isotope": "67Zn", "quadrupole_coupling_size_MHz": 23.6, "highest_NQR_line_MHz": 6.97}, "V": {"Vzz_1e21_V_per_m2": 1.13, "asymmetry": 0.37, "Vzz_axis": "at 30° to its shortest bond (to O)", "isotope": "51V", "quadrupole_coupling_size_MHz": 1.42, "highest_NQR_line_MHz": 0.299}, "O1": {"Vzz_1e21_V_per_m2": 8.98, "asymmetry": 0.09, "isotope": "17O", "quadrupole_coupling_size_MHz": 5.56, "highest_NQR_line_MHz": 1.66}, "O2": {"Vzz_1e21_V_per_m2": 2.56, "asymmetry": 0.92, "isotope": "17O", "quadrupole_coupling_size_MHz": 1.58, "highest_NQR_line_MHz": 0.423}, "O3": {"Vzz_1e21_V_per_m2": 1.17, "asymmetry": 0.27, "isotope": "17O", "quadrupole_coupling_size_MHz": 0.724, "highest_NQR_line_MHz": 0.214}, "O4": {"Vzz_1e21_V_per_m2": -2.57, "asymmetry": 0.63, "isotope": "17O", "quadrupole_coupling_size_MHz": 1.59, "highest_NQR_line_MHz": 0.447}, "H": {"Vzz_1e21_V_per_m2": 3.44, "asymmetry": 0.0, "isotope": "2H", "quadrupole_coupling_size_MHz": 0.238, "highest_NQR_line_MHz": 0.179}}}, "structure": {"cell": {"a": 7.584, "b": 6.064, "c": 9.406}, "sites": [["Pb", "4c", 0.1295, 0.25, 0.3257], ["Zn", "4a", 0, 0, 0], ["V", "4c", 0.1344, 0.25, 0.6895], ["O", "4c", 0.1457, 0.25, 0.0681], ["O", "4c", 0.3127, 0.25, 0.5733], ["O", "4c", 0.4562, 0.25, 0.9146], ["O", "8d", 0.1261, 0.0114, 0.7925], ["H", "4c", 0.2584, 0.25, 0.0169]], "relaxed_in": "r²SCAN", "starting_structure": "a calculated one from the Materials Project"}, "ground_state": {"method": "r²SCAN", "program": "dft", "energy_above_hull_meV_per_atom": 0, "magnetic_order": "none"}, "notes_on_the_results": {"notes": ["By Löwdin's projections, V's d orbitals hold 3.27 electrons, and dxy + dx²−y² − (dxz + dyz)/2 − dz² is −0.04, with z along the axis of Vzz. These counts move charge from anions to cations, so they compare only between sites with like neighbours, and to about 0.03 electron. A positive imbalance makes Vzz more positive, but uneven p orbitals, which aren't counted, often outweigh it.", "Where the asymmetry is near 1, Vzz's sign and axis say little."]}, "run_times": {"this_property": ["r²SCAN single point with electric field gradients (36 atoms, 90 k-points): 17 s on 16 vCPUs (AMD EPYC).", "r²SCAN single point (36 atoms, 90 k-points): 26 s on 16 vCPUs (AMD EPYC).", "Together these used 11 vCPU-minutes."]}}